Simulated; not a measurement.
{"formula": "Eu", "space_group": "P6_3/mmc", "property": "relaxed structure and formation energy", "method": {"name": "r²SCAN", "program": "dft", "known_error": "On elements in our tests, it missed measured volumes by 1.5% on average. Its competing phases and elements may have used any of our builds. Put on one zero, their energies agreed within 0.13 meV per atom in nine of ten, but about one magnetic run in fifty ended in another state."}, "notes": ["A learned potential took the relaxation's first steps, and DFT finished it. No distortion of lower symmetry was looked for, except any that an order of spins or orbitals brings, so the crystal may be unstable against one.", "The hull is built from a list of measured and predicted phases of these elements, in the same method. Most of those were relaxed by a learned potential and then loosely by DFT, which in a few left the potential's cell as it was.", "The states at the Fermi level are averaged over about 0.1 eV.", "The relaxed crystal is itself among the listed phases, one from the Materials Project.", "r²SCAN puts Eu's filled 4f levels too high, which narrows the gap of a compound of divalent Eu or closes it, and its volume can be 5% too small.", "r²SCAN can choose the wrong magnetic order in a metal."], "caution": "Some of these results are doubtful; see the notes after them.", "structure": {"cell": {"a": 3.943, "c": 6.345}, "sites": [["Eu", "2c", "1/3", "2/3", 0.25]], "relaxed_in": "r²SCAN", "before_relaxation": {"source": "a calculated one from the Materials Project", "space_group": "Cmcm", "cell": {"a": 3.823, "b": 6.757, "c": 6.419}, "sites": [["Eu", "4c", 0, 0.1504, 0.25]]}}, "values": {"formation_energy_eV_per_atom": 0.007, "energy_above_hull_meV_per_atom": 7, "cohesive_energy_eV_per_atom": 2.18, "band_gap_eV": 0.0, "states_at_fermi_level_per_eV_per_atom": 1.6, "unenhanced_sommerfeld_coefficient_mJ_per_K2_per_mol_of_atoms": 3.77, "density_g_per_cm3": 5.91, "volume_Å3_per_atom": 42.71, "magnetic_order": "antiferromagnetic", "kind_of_order_is_decided_in_this_method": true, "net_moment_μB_per_formula_unit": 0.0, "dimensions_of_bonding": 3, "is_polar": false, "nearest_neighbours_Å": {"Eu–Eu": 3.9}, "neighbours": {"Eu": "12 Eu (6 at 3.90 and 6 at 3.94 Å) [anticuboctahedron]"}}, "measured": ["Measured on Eu (Im-3m): Sommerfeld coefficient 6 mJ/(K²·mol of atoms).", "Measured on Eu (Im-3m): Sommerfeld coefficient 5.82 mJ/(K²·mol of atoms).", "Measured on Eu (phase not stated): band gap 0 eV (metallic, no gap).", "Measured on Eu (bcc, Im-3m): cohesive energy 43 kcal/mol (atomization enthalpy at 298 K).", "Measured on Eu (Im-3m): cohesive energy 178 kJ/mol, or 1.84 eV per atom (enthalpy of sublimation).", "Measured on Eu (Im-3m): cohesive energy 177.4 kJ/mol (enthalpy of sublimation at 298 K).", "Measured on Eu (cubic, Im-3m): density 5.24 g/cm³.", "Measured on Eu (Im-3m): density 5.25 g/cm³ (298 K, X-ray density).", "Measured on Eu (cubic, Im-3m): density 5.244 g/cm³.", "Measured on Eu (Im-3m): volume 47.13 Å³/atom (5 K, diffraction).", "Measured on Eu (Im-3m): volume 48.86 Å³/atom (diffraction)."], "notes_on_the_results": {"notes": ["The crystal's relaxation began in space group Cmcm with 2 atoms in the primitive cell, and ended within 0.03 Å of the higher symmetry of space group P6_3/mmc.", "The formation energy is relative to distorted bcc Eu (antiferromagnetic in r²SCAN).", "Another structure of this formula, one from the Materials Project in space group Cmcm, is level with the crystal, and has nearly the same volume.", "In its magnetic order, a distortion shifts atoms by up to 0.08 Å, which is averaged out in the structure that is given."]}, "run_times": {"relaxation_and_ground_state": ["The learned potential PET-OMat, first guess at the structure, which DFT may not use (2 atoms): 11 s on 4 vCPUs (AMD EPYC).", "r²SCAN single point, 8 runs (spin-polarised): from 8 s to 33 s (both of those: 4 atoms, 324 k-points, light settings) on 4 vCPUs (AMD EPYC), summing to 1.8 min.", "r²SCAN single point (4 atoms, 384 k-points, spin-polarised, light settings): 11 s on 16 vCPUs (AMD EPYC).", "r²SCAN relaxation, 7 runs (spin-polarised): from 15 s (2 atoms, 1,024 k-points, 2 steps) to 62 s (4 atoms, 1,296 k-points, 5 steps) on 16 vCPUs, summing to 3.2 min.", "r²SCAN single point with band energies (4 atoms, 1,296 k-points, bands at 346 k-points, spin-polarised): 45 s on 16 vCPUs (AMD EPYC).", "Together these used 74 vCPU-minutes."]}}